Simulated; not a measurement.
{"film": "amorphous In–Ga oxide (In:Ga = 1:2)", "defect": "an oxygen vacancy", "method": "Plane-wave PAW DFT in VASP 6.6.1, with the potentials In_d, Ga_d_GW, Zn, O and H, at 450 eV, in a periodic amorphous cell of about 72 metal atoms, made self-consistent at the one k-point (¼, ¼, ¼). Each run begins with a rough one in PBEsol, which in a charged cell gives a BRMIX warning, as it starts from neutral atoms. Every run is a single point at a structure that r²SCAN relaxed in our DFT code, in a cell that a learned potential had quenched. A defect's structure is a minimum from a search about one site. It needn't be the lowest there, nor its charge the stable one. The cell has one defect for about 100 O, and a uniform background cancels any charge. Its O are matched to the perfect film's by the least movement, which also names any vacant site, and a distance from the defect is from the nearest of that site and its H. r²SCAN and LAK are meta-GGAs, and HSE06 is a screened hybrid. A quadrupole coupling, as NMR sees it, is C_Q = eQV_zz/h, where V_zz is the largest principal value in size of the electric field gradient at the nucleus, with the atoms at rest and no spin. η is that tensor's asymmetry, from 0 to 1, and near 1 the sign of C_Q means little. Q is 2.85783 for ²H, −25.58 for ¹⁷O, 772 for ¹¹⁵In, 107 for ⁷¹Ga and 122 for ⁶⁷Zn, in mb (Pyykkö, Mol. Phys. 116, 1328, 2018), the last good to 8%. The cores are frozen, so their polarisation is left out. The atoms described are any H, any hydroxyl's O, the nearest metal to any H on metal and, where electrons are trapped, the nearby metal or pair of metals whose spheres gain most s electrons in r²SCAN. Beside an H, those must also match the metals that hold the electrons in our DFT code. If that leaves no O or no metal, the most changed one is added, which is that within 4 Å whose 1s level the defect moves most, up or down. In, Ga and Zn count as bonded to O within 2.65, 2.35 and 2.5 Å, and to H within 2.45, 2.2 and 2.25, and H to O within 1.3.", "film's_making": "The film is modelled by 8 cubic, periodic and stoichiometric cells of 180 atoms, with no surface and no hydrogen of their own. A learned potential cooled each from a melt, at 10 K/ps from 1,900 to 700 K, at no pressure. r²SCAN relaxed the cells to zero pressure, though a cube keeps a shear stress of about 1 GPa, and aged them: it put a vacancy (neutral, and +2) or a proton at each O, or a hydride beside each metal atom, relaxed, undid that and relaxed again, and kept any form that was over 0.04 eV lower with no O–O or metal–metal bond. A wider search can still find lower ones. A sputtered or ALD film isn't made so, and its structure may differ.", "known_errors": "Against PySCF's r²SCAN with all electrons in 11 small molecules, the gradients at In, Ga and Zn were on average 10 to 12% too small with the usual potentials, and 2 to 4% with semicore ones, which free the next s and p shells. With either they were about 4% too small at O, and 3% too large at H. In four cells of amorphous InGaZnO₄, semicore potentials raised In's by 10%, Ga's by 9% and Zn's by 4%. No value here is corrected for that. In five defects' cells with the usual potentials, a cutoff of 600 eV or four k-points moved an element's in r²SCAN by under 1% on average. No larger cell was tried, and no second code has repeated a film.", "lab_check": "Against seven measured couplings of Zn, Ga and O in crystalline oxides and hydroxides, r²SCAN's median miss was 20%, which misses our bar of 15%, LAK's 20% and HSE06's 18%. r²SCAN's were 20 to 26% too small at three Ga, 43% at the one Zn, and up to 17% too large at three O. With semicore potentials, which we tried afterwards, its median miss was 18%. We found none at In or H, or in a film.", "series": "Quadrupole couplings: oxygen vacancies in amorphous In–Ga oxide (In:Ga = 1:2)", "cell": {"name": "cell 1, site 165", "atoms_with_no_defect": "In24 Ga48 O108", "side_Å": 13.02, "film's_density_g/cm³": 5.82}, "charge": "0", "metals_about_the_vacant_site_in_the_perfect_film": "InGa2", "atoms_within_4_Å_of_the_defect_or_described_below,_by_their_numbers_in_this_cell,_xyz_in_Å": "the vacant site: 0.00 0.00 0.00; Ga 36: -0.97 -0.67 1.07; Ga 59: 0.07 1.72 0.28; In 17: -0.21 -0.12 -2.21; O 84: 0.17 1.86 -1.68; O 97: 0.82 1.50 1.99; O 100: -2.32 -1.34 -0.06; O 147: -2.01 0.53 2.16; O 109: -1.74 2.49 0.04; O 141: 2.08 -0.41 -2.30; O 129: -0.30 -2.24 -2.21; O 102: 3.16 -0.18 0.19; O 156: 1.84 -2.67 0.19; In 1: 2.45 0.24 2.22; O 163: 1.35 -1.41 2.74; O 120: -1.21 -2.09 2.34; Ga 34: 2.84 -1.67 -1.14; O 76: 1.17 3.37 0.22; O 142: -2.20 0.22 -2.83; Ga 40: -3.03 1.77 1.21; Ga 30: 0.69 -3.63 -1.03; In 19: -3.66 -0.37 -1.38", "nuclei": [{"nucleus": "¹⁷O of atom 147", "is": "the most changed O within 4 Å", "neighbours_(and_how_many_O_each_metal_has)": "Ga at 1.83 Å (4 O), Ga at 1.86 Å (4 O), Ga at 1.94 Å (3 O)", "from_the_defect_Å": 3.0, "in_the_perfect_film": "Ga at 1.84 Å (4 O), Ga at 1.87 Å (4 O), Ga at 1.88 Å (4 O)", "moved_from_there_Å": 0.11, "in_the_perfect_film_in_r²SCAN": {"C_Q_MHz": 6.04, "η": 0.22}, "C_Q_MHz": {"r²SCAN": 5.99, "LAK": 5.63, "HSE06": 6.18}, "η": {"r²SCAN": 0.42, "LAK": 0.43, "HSE06": 0.42}}, {"nucleus": "⁷¹Ga of atom 36", "is": "a metal with a share of the trapped electrons", "neighbours": "O at 1.89, 1.92 and 1.94 Å; nearest metal Ga at 2.72 Å", "from_the_defect_Å": 1.59, "in_the_perfect_film": "O at 1.84, 1.84, 1.86 and 1.87 Å; nearest metal In at 2.88 Å", "moved_from_there_Å": 0.31, "s_electrons_gained_in_r²SCAN": 0.11, "in_the_perfect_film_in_r²SCAN": {"C_Q_MHz": -19.1, "η": 0.75}, "C_Q_MHz": {"r²SCAN": -18.4, "LAK": -19.9, "HSE06": -19.7}, "η": {"r²SCAN": 0.84, "LAK": 0.78, "HSE06": 0.82}}, {"nucleus": "⁷¹Ga of atom 59", "is": "a metal with a share of the trapped electrons", "neighbours": "O at 1.88, 1.97, 1.98 and 1.99 Å; nearest metal Ga at 2.72 Å", "from_the_defect_Å": 1.74, "in_the_perfect_film": "O at 1.88, 1.88, 1.91, 1.96 and 2.07 Å; nearest metal Ga at 2.97 Å", "moved_from_there_Å": 0.13, "s_electrons_gained_in_r²SCAN": 0.05, "in_the_perfect_film_in_r²SCAN": {"C_Q_MHz": 23.8, "η": 0.28}, "C_Q_MHz": {"r²SCAN": 23.1, "LAK": 23.7, "HSE06": 23.8}, "η": {"r²SCAN": 0.78, "LAK": 0.71, "HSE06": 0.78}}], "other_atoms_within_4_Å": {"columns": "the atom (and its neighbours), its distance from the defect in Å, C_Q in MHz in the perfect film in r²SCAN, the same here in r²SCAN, LAK and HSE06, and η here in r²SCAN", "rows": ["In 17 (5 O, was 6 O) 2.22 156 297 291 309 0.61", "O 84 (In2Ga2) 2.51 1.72 2.63 2.43 2.73 0.77", "O 97 (InGa2) 2.62 6.27 6.11 5.77 6.29 0.29", "O 100 (In2Ga) 2.68 4.16 4.69 4.38 4.85 0.32", "O 109 (Ga3) 3.03 6.12 5.92 5.62 6.12 0.43", "O 141 (InGa2) 3.13 4.37 4.63 4.39 4.78 0.69", "O 129 (InGa3) 3.16 -1.60 2.07 1.96 2.13 0.58", "O 102 (InGa2) 3.17 6.17 5.92 5.51 6.18 0.08", "O 156 (Ga3) 3.25 6.46 6.28 5.93 6.50 0.22", "In 1 (5 O) 3.31 -171 -182 -179 -191 0.51", "O 163 (InGa2) 3.36 4.49 4.85 4.60 5.04 0.53", "O 120 (InGa2) 3.36 -5.67 -5.41 -5.23 -5.56 0.76", "Ga 34 (5 O) 3.49 9.8 -9.9 -10.0 -10.3 0.65", "O 76 (InGa3) 3.58 4.83 4.82 4.68 4.89 0.13", "O 142 (In2Ga) 3.59 5.14 4.92 4.56 5.18 0.85", "Ga 40 (4 O) 3.71 -11.4 -10.7 -10.6 -11.1 0.38", "Ga 30 (5 O) 3.84 17.6 18.4 18.4 19.1 0.48", "In 19 (6 O) 3.93 155 -181 -180 -192 0.86"]}, "run_times": ["r²SCAN ground state, with core levels and field gradients, in VASP, 2 runs (179 to 180 atoms): 461 to 533 s each on 16 vCPUs (AMD EPYC, Intel Xeon).", "LAK ground state, with core levels and field gradients, in VASP (179 atoms): 826 s on 16 vCPUs (Intel Xeon).", "HSE06 ground state, with core levels and field gradients, in VASP (179 atoms): 2,448 s on 16 vCPUs (AMD EPYC)."]}